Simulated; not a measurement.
{"formula": "K3NpO4(O2)2", "space_group": "P2_1/c", "property": "electric field gradients and quadrupole couplings", "method": {"name": "r²SCAN", "program": "dft", "known_error": "In our tests on 74 crystals, none a known magnet or with a U, 83 quadrupole couplings lay typically 10% from the measured ones, but small ones can be far off, and in four salts with nearly degenerate d orbitals Fe's Mössbauer splittings were mostly 1.6 to 3 times too large."}, "notes": ["The gradients are for atoms at rest. Vzz is the tensor's principal value of largest size. A coupling is the size of eQVzz/h, for the isotope's tabulated quadrupole moment Q (Stone, IAEA, INDC(NDS)-0833, 2021). A site's number counts its element's sites in the structure's order.", "Spin–orbit coupling is left out, which can move the gradients at and beside Np. In our tests it moved some heavy elements' by next to nothing, and Bi's in Bi₂Se₃ by over half.", "The gradients are those of the magnetic state, whose order, uneven filling of the orbitals or slight distortion can give a site a gradient or an asymmetry that the structure's symmetry forbids. Where it makes a site's atoms differ, the largest is given. An NQR line leaves out the hyperfine field of that order, which would split it.", "The remaining notes are on the crystal's structure and ground state.", "Where the moments lie on non-metals, the gap in r²SCAN can be far narrower than a hybrid functional's.", "r²SCAN can choose the wrong magnetic order, or give one to a crystal that really has none."], "caution": "Some of these results are doubtful; see the notes after them.", "values": {"sites": {"K1": {"Vzz_1e21_V_per_m2": 2.42, "asymmetry": 0.47, "Vzz_axis": "at 79° to its shortest bond (to O)", "isotope": "39K", "quadrupole_coupling_size_MHz": 3.53, "highest_NQR_line_MHz": 1.83}, "K2": {"Vzz_1e21_V_per_m2": -1.44, "asymmetry": 0.3, "Vzz_axis": "at 15° to its shortest bond (to O)", "isotope": "39K", "quadrupole_coupling_size_MHz": 2.1, "highest_NQR_line_MHz": 1.07}, "Np": {"Vzz_1e21_V_per_m2": null}, "O1": {"Vzz_1e21_V_per_m2": -3.82, "asymmetry": 0.96, "isotope": "17O", "quadrupole_coupling_size_MHz": 2.36, "highest_NQR_line_MHz": 0.629}, "O2": {"Vzz_1e21_V_per_m2": -3.91, "asymmetry": 0.89, "isotope": "17O", "quadrupole_coupling_size_MHz": 2.42, "highest_NQR_line_MHz": 0.652}, "O3": {"Vzz_1e21_V_per_m2": 21.7, "asymmetry": 0.97, "isotope": "17O", "quadrupole_coupling_size_MHz": 13.4, "highest_NQR_line_MHz": 3.57}, "O4": {"Vzz_1e21_V_per_m2": -25.8, "asymmetry": 0.81, "isotope": "17O", "quadrupole_coupling_size_MHz": 16.0, "highest_NQR_line_MHz": 4.36}}}, "structure": {"cell": {"a": 6.644, "b": 8.766, "c": 8.243, "beta": 119.41}, "sites": [["K", "2a", 0, 0, 0], ["K", "4e", 0.4286, 0.2242, 0.4299], ["Np", "2c", 0, 0, 0.5], ["O", "4e", 0.1088, 0.2016, 0.5527], ["O", "4e", 0.1731, 0.5339, 0.8796], ["O", "4e", 0.3185, 0.5776, 0.3001], ["O", "4e", 0.4849, 0.0228, 0.1806]], "relaxed_in": "r²SCAN", "starting_structure": "a calculated one from the Alexandria database"}, "ground_state": {"method": "r²SCAN", "program": "dft", "energy_above_hull_meV_per_atom": 55, "magnetic_order": "antiferromagnetic"}, "notes_on_the_results": {"notes": ["In 10²¹ V/m², Vzz comes out as −49.3 (asymmetry 0.10) at Np. That isn't given as a value, since the f shell may be partly filled, and this calculation can't be relied on for which of its orbitals are filled.", "Where the asymmetry is near 1, Vzz's sign and axis say little."]}, "run_times": {"this_property": ["r²SCAN single point with electric field gradients (48 atoms, 54 k-points, spin-polarised): 3.1 min on 16 vCPUs (Intel Xeon)."]}}